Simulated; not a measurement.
{"formula": "BaAl2Se4", "space_group": "P4/nbm", "property": "surface energy and band edges", "of": {"face": "(3 1 0)", "termination": "0.5 Se (out of 2 Se), with half a plane of Ba at 0.37 Å, 0.5 Se (out of 2 Se) at 0.82 Å, half a plane of Al at 1.64 Å, 1.5 Se (out of 2 Se) at 2.51 Å, half a plane of Ba at 2.91 Å, 1.5 Se (out of 2 Se) at 3.34 Å and 2 Al at 4.18 Å beneath it as cut"}, "method": {"name": "r²SCAN+rVV10 on a slab, with HSE06 for the band edges that are marked so", "program": "dft", "known_error": "In our tests on ten faces, ionisation energies were on average 0.4 eV off in HSE06 and 0.8 in r²SCAN, and up to 1.1 and 1.7 too low (MgO), and seven faces' affinities 0.3 and 0.4 eV off on average, and up to 0.9 and 1.2; the surface energy is untested."}, "notes": ["The band edges are the crystal's own, and leave out the face's states in the gap.", "The cut isn't flat, but goes round some atoms.", "The cut breaks 10.2 Ba–Se (3.39 Å) bonds per nm², for the two new faces together.", "The slab is bare and stoichiometric. A learned potential (PET-OMat) chose its cut and starting positions, from which r²SCAN+rVV10 relaxed it, with its middle held. A reconstruction may have been missed.", "The remaining notes are on the crystal's structure and ground state.", "The gap in r²SCAN+rVV10 is typically 20 to 30% too narrow, by our tests."], "values": {"surface_energy_J_per_m2": 0.48, "ionisation_energy_eV": 5.28, "electron_affinity_eV": 1.8, "ionisation_energy_hse06_eV": 5.58, "electron_affinity_hse06_eV": 1.69, "gap_at_face_eV": 2.87, "filled_surface_states_above_valence_top_eV": 0.32, "empty_surface_states_below_conduction_bottom_eV": 0.29, "tensile_surface_stress_averaged_over_directions_N_per_m": 0.3, "outer_atoms_move_out_from_slab_middle_A": {"Se": 0.03}}, "structure": {"origin_choice": 2, "cell": {"a": 8.033, "c": 6.176}, "sites": [["Ba", "2a", 0.25, 0.25, 0], ["Al", "2c", 0.75, 0.25, 0], ["Al", "2d", 0.75, 0.25, 0.5], ["Se", "8m", 0.0884, 0.9116, 0.2503]], "relaxed_in": "r²SCAN+rVV10", "starting_structure": "a calculated one from the Open Quantum Materials Database", "slab": {"atoms": 98, "thickness_A": 17.8, "surface_cell": {"a": 6.18, "b": 25.4, "gamma": 90.0}}}, "ground_state": {"method": "r²SCAN+rVV10", "program": "dft", "energy_above_hull_meV_per_atom": 0, "magnetic_order": "none"}, "run_times": {"this_property": ["The learned potential PET-OMat, first guess at the structure, which DFT may not use (14 atoms): 10 s on 4 vCPUs (AMD EPYC).", "The learned potential PET-OMat, screening and relaxations of candidate slabs, 3 runs (at most 128 atoms): from 48 s (1 face) to 5.6 min (12 faces) on 16 vCPUs (AMD EPYC), summing to 8.2 min.", "r²SCAN+rVV10 relaxation in a fixed cell, 6 runs (cell with vacuum): from 18 s (28 atoms, 6 k-points, 4 steps) to 2.4 min (98 atoms, 3 k-points, 6 steps) on 16 vCPUs, summing to 6.3 min.", "r²SCAN+rVV10 single point, 8 runs (cell with vacuum): from 25 s (56 atoms, 2 k-points) to 2.0 min (98 atoms, 4 k-points) on 16 vCPUs (Intel Xeon), summing to 7.3 min.", "r²SCAN+rVV10 single point, 4 runs: from 7 s (14 atoms, 36 k-points) to 24 s (28 atoms, 20 k-points) on 4 vCPUs (Intel Xeon), summing to 58 s.", "r²SCAN+rVV10 single point with band energies, 3 runs (cell with vacuum): from 48 s (42 atoms, 12 k-points, bands at 20 k-points) to 1.9 min (98 atoms, 4 k-points, bands at 11 k-points) on 16 vCPUs, summing to 4.0 min.", "r²SCAN+rVV10 single point with band energies, 2 runs (14 atoms, bands at 1 k-point): 6 s (3×3×3 k-mesh) and 6 s (16 k-points) on 4 vCPUs (Intel Xeon).", "HSE06 single point with band energies (14 atoms, 3×3×3 k-mesh, bands at 2 k-points): 31 s on 16 vCPUs (Intel Xeon).", "HSE06 single point, 3 runs (cell with vacuum): from 48 s (28 atoms, 4 k-points) to 3.8 min (70 atoms, 2 k-points) on 16 vCPUs (Intel Xeon), summing to 7.3 min.", "Together these used 9.0 vCPU-hours.", "These runs were for 3 cuts of its faces together."]}}